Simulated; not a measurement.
{"formula": "MgCr2F12", "space_group": "P-1", "property": "orbital make-up of the electronic states", "method": {"name": "r²SCAN+U+rVV10 (U = 1 eV on Cr), with Löwdin's projections of the states", "program": "our DFT code", "known_error": "In our tests on eleven compounds of Cr to Ni, VASP's U, which acts on other orbitals than our DFT code's, gave the d states 1 to 9 points more of the valence edge, in one made the lowest empty state another band's, and moved the d states' centre up by up to 0.4 eV and the anion's p down by up to 0.6 in the five where those were compared, while another choice of orbitals often changes a share by 10 to 60% of itself."}, "notes": ["Our DFT code projects the states on free atoms' orbitals, made orthogonal by Löwdin's method, and our own script averages over energy, so counts and shares are approximate.", "A shell's centre is the mean energy of the middle 80% of its filled states, over all its element's atoms, and its marks are the means around their 10% and 90% points. Its count includes its share of the bonds, so a formally empty shell has one too.", "What a shell has below the lowest energy that is counted, as in the 2s bands of N, O and F, is left out, so its count can be short.", "Energies are from the valence-band top, and states are counted down to −12 eV. A shell may have gaps between its marks, so its centre is a mean and needn't be a level. Weight in a distant band can pull a mark far out, and the centre too.", "The U lowers the filled states of the shell that it acts on and raises the empty ones, so these figures depend on its size.", "The shares of the highest filled and the lowest empty state are means over any states that are degenerate with them. Those within 0.3 eV can differ, since a flatter band nearby can outweigh that state.", "The rest of the states lies in shells that aren't named, such as most elements' outer s, or in no orbital, as between the atoms. Most metals' empty p shells aren't projected on, so their neighbours' counts and shares take in part of that weight.", "The remaining notes are on the crystal's structure and ground state.", "In our tests on five chlorides and bromides, the gap in r²SCAN with a U was up to 1.5 eV too narrow. We have tested no fluoride, whose gap may be several eV too narrow.", "r²SCAN+U+rVV10 can choose the wrong magnetic order, or give one to a crystal that really has none."], "caution": "The crystal's structure or ground state is in some doubt; see the notes after the results.", "structure": {"cell": {"a": 4.777, "b": 4.816, "c": 8.798, "alpha": 89.82, "beta": 90.69, "gamma": 119.48}, "sites": [["Mg", "1a", 0, 0, 0], ["Cr", "2i", 0.3391, 0.6636, 0.2623], ["F", "2i", 0.0365, 0.6639, 0.361], ["F", "2i", 0.0452, 0.3469, 0.1343], ["F", "2i", 0.3133, 0.9494, 0.1316], ["F", "2i", 0.356, 0.3095, 0.8711], ["F", "2i", 0.3639, 0.0399, 0.6287], ["F", "2i", 0.3723, 0.3742, 0.3589]], "relaxed_in": "r²SCAN+U+rVV10 (U = 1 eV on Cr)", "starting_structure": "a calculated one from the Alexandria database"}, "values": {"filled_shells": {"Cr 3d": {"electrons_per_atom": 3.6, "centre_eV": -4.65, "lower_mark_eV": -5.8, "upper_mark_eV": -0.9}, "F 2p": {"electrons_per_atom": 5.5, "centre_eV": -3.16, "lower_mark_eV": -5.3, "upper_mark_eV": -1.7}}, "shares_within_0.3_eV_of_the_valence_band_top_percent": {"F 2p": 50, "Cr 3d": 46, "the rest": 4}, "shares_within_0.3_eV_of_the_conduction_band_bottom_percent": {"Cr 3d": 61, "F 2p": 35, "the rest": 4}, "shares_of_the_highest_filled_state_percent": {"F 2p": 52, "Cr 3d": 45, "the rest": 3}, "shares_of_the_lowest_empty_state_percent": {"Cr 3d": 63, "F 2p": 32, "the rest": 6}, "other_spins_edge_below_the_valence_band_top_eV": 1.48, "other_spins_edge_above_the_conduction_band_bottom_eV": 0.88, "top_and_bottom_have_opposite_spins": false}, "ground_state": {"method": "r²SCAN+U+rVV10", "program": "our DFT code", "energy_above_hull_meV_per_atom": 0, "magnetic_order": "ferromagnetic", "kind_of_order_is_decided_in_this_method": false}, "notes_on_the_results": {"notes": ["The remaining notes are on the crystal's structure and ground state.", "The magnetic order is undecided, since the lowest states are too close to rank with confidence.", "The electrons with a U may settle in several states, and this is the lowest that a search found in this cell."]}, "run_times": {"this_property": ["Our DFT code, r²SCAN+U+rVV10 single point with density of states (15 atoms, 196 k-points, 1,183-point k-mesh for the density of states, spin-polarised): 1.8 min on 16 vCPUs (AMD EPYC)."]}}